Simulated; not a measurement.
{"formula": "Li3Pb2NpSe6", "space_group": "C2/m", "property": "Mössbauer parameters", "of": {"nucleus": "237Np"}, "method": {"name": "r²SCAN+rVV10", "program": "dft", "known_error": "In our tests its isomer shifts missed 6 measured ones by 6 mm/s on average, of a range of 92."}, "notes": ["The parameters are for atoms at rest. They are calculated with harder PAW data than usual. Velocities are for the γ ray of 59.54 keV. The coupling is eQVzz, for the ground level's tabulated quadrupole moment Q of +3886 mb (Stone, IAEA, INDC(NDS)-0833, 2021).", "The isomer shift is against NpAl₂, from the density at the nucleus by a straight line that is fitted to the measured shifts of 6 sites. So few sites, of which only one is in a metal, make the known error itself unsure. The one of Np(VI) was missed by 16 mm/s when it was left out of the fit. We haven't compared this nucleus's calculated couplings with measured ones.", "Spin–orbit coupling is left out, which can move the gradients at and beside Pb and Np. In our tests it moved some heavy elements' by next to nothing, and Bi's in Bi₂Se₃ by over half.", "The gradients are those of the magnetic state, whose order, uneven filling of the orbitals or slight distortion can give a site a gradient or an asymmetry that the structure's symmetry forbids.", "The remaining notes are on the crystal's structure and ground state.", "A partly filled 5f shell has several states in r²SCAN, and a calculation can end in one that is up to 0.1 eV per atom above the lowest, with another gap and another ranking of the magnetic orders.", "The ground state's moments on neptunium are the spins alone, without the orbital moments that spin–orbit coupling brings. The real moments on neptunium, and their order, may be quite different, or they may vanish.", "r²SCAN+rVV10 can give a metal moments that are too large, or that the real one lacks, and can choose the wrong order."], "caution": "The crystal's structure or ground state is in some doubt; see the notes after the results.", "structure": {"cell": {"a": 7.185, "b": 12.405, "c": 6.87, "beta": 110.78}, "sites": [["Li", "2a", 0, 0, 0], ["Li", "4g", 0, 0.3275, 0], ["Pb", "4h", 0, 0.1659, 0.5], ["Np", "2d", 0, 0.5, 0.5], ["Se", "4i", 0.2745, 0, 0.7609], ["Se", "8j", 0.247, 0.3425, 0.766]], "relaxed_in": "r²SCAN+rVV10", "starting_structure": "a calculated one from the Alexandria database"}, "values": {"sites": {"Np": {"isomer_shift_mm_per_s": -3, "quadrupole_coupling_mm_per_s": null}}}, "ground_state": {"method": "r²SCAN+rVV10", "program": "dft", "energy_above_hull_meV_per_atom": 48, "magnetic_order": "antiferromagnetic", "kind_of_order_is_decided_in_this_method": false}, "notes_on_the_results": {"notes": ["At Np the calculation gives a quadrupole coupling eQVzz of −12.55 mm/s, from Vzz = −6.42 at 45° to its shortest bond (to Se) and η = 0.54, with Vzz in 10²¹ V/m².", "No quadrupole coupling is given as a value, since the f shell may be partly filled, and this calculation can't be relied on for which of its orbitals are filled.", "No hyperfine field is given, since at Np it usually comes mostly from the 5f electrons' orbital moment, which needs spin–orbit coupling.", "The remaining notes are on the crystal's structure and ground state.", "The ground state's Fermi level lies about 0.4 eV below a gap of about 0.6 eV, with 2 holes between them for every 24 atoms. r²SCAN puts the filled 5f levels of neptunium too high and the empty ones too low, which can close a gap.", "Its orders lie further apart than couplings of spins could put them, mostly by their fillings of the 5f orbitals, so the order is in doubt."]}, "run_times": {"this_property": ["r²SCAN+rVV10 single point with electric field gradients, 2 runs (24 atoms, spin-polarised, 800 eV cutoff): 33 min (168 k-points) and 46 min (400 k-points) on 32 vCPUs (Intel Xeon)."]}}